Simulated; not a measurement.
{"formula": "SrWO4", "space_group": "I4_1/a", "property": "the optical frequencies, with the atoms that move in each", "method": {"name": "lattice dynamics at Γ, starting from the crystal as relaxed in r²SCAN+rVV10", "program": "our DFT code", "run_in": "r²SCAN+rVV10", "as_run": ["Our DFT code calculated the vibrations at Γ from displacements in r²SCAN+rVV10, for the relaxed crystal."], "in_general": "The harmonic frequencies at the zone centre of the primitive cell are calculated in the ground state's own method and magnetic order, for a metal or an insulator. They leave out the longitudinal shift, anharmonicity and the rest of the zone, so they can't show that a crystal is stable. Against 15 or more crystals' measurements, r²SCAN's and HSE06's highest frequency was typically 2 or 3% off, more if soft. Our DFT code gives the force constants, or VASP the forces on displaced atoms, from which our own scripts take them. The scripts impose the crystal's symmetry and the acoustic sum rule, and find the modes."}, "notes": ["Our DFT code calculated the vibrations at Γ from displacements in r²SCAN+rVV10, for the relaxed crystal."], "structure": {"origin_choice": 2, "cell": {"a": 5.404, "c": 11.838}, "sites": [["Sr", "4a", 0, 0.25, 0.125], ["W", "4b", 0, 0.25, 0.625], ["O", "16f", 0.1438, 0.0151, 0.7083]], "relaxed_in": "r²SCAN+rVV10", "starting_structure": "a calculated one from the Materials Project"}, "values": {"lowest_optical_vibration_at_Γ_in_cm⁻¹": 74, "highest_vibration_at_Γ_without_the_longitudinal_shift_in_cm⁻¹": 935}, "notes_on_the_results": {"notes": ["Optical vibrations at Γ in cm⁻¹, each with the element that has the largest share of its kinetic energy: 74 (79% W), 105 (×2, 66% W), 133 (×2, 84% O), 139 (×2, 79% Sr), 148 (70% Sr), 159 (×2, 57% Sr), 172 (93% Sr), 201 (100% O), 243 (100% O), 250 (90% O), 250 (×2, 91% O), 311 (×2, 91% O), 339 (100% O), 340 (99% O), 377 (97% O), 385 (×2, 96% O), 414 (98% O), 419 (100% O), 802 (90% O), 805 (×2, 88% O), 810 (×2, 88% O), 842 (87% O), 932 (100% O), 935 (100% O). In a polar crystal these are the transverse frequencies.", "Each element's frequency in cm⁻¹, if one of its atoms moved in every primitive cell, all in step, with the other atoms held, as a root mean square over sites and directions: Sr 145, W 303 and O 529. The root mean square of all the frequencies at Γ, with the three acoustic ones as zero, is 454 cm⁻¹."]}, "run_times": {"this_calculation": ["Our DFT code, r²SCAN+rVV10 finite-difference Γ-point phonons with their ground state (12 atoms, 75 k-points): 34 s on 16 vCPUs (Intel Xeon)."]}}